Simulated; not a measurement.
{"formula": "Rb3NpV2Se6", "space_group": "C2/m", "property": "relaxed structure and formation energy", "method": {"name": "r²SCAN+rVV10", "program": "dft", "known_error": "On compounds of Pa to Cm in our tests, with or without rVV10, it missed over 50 measured formation enthalpies by 0.07 to 0.08 eV per atom and 147 volumes by 2.2% on average."}, "notes": ["A learned potential took the relaxation's first steps, and DFT finished it. No distortion of lower symmetry was looked for, except any that an order of spins or orbitals brings, so the crystal may be unstable against one.", "The values with spin–orbit coupling rest on a further run, with no atom moved and the spins started along c. All the others leave it out. With Pa to Cm we haven't tested the coupling's effect on the formation energy against measurement, and it can differ much between functionals and between programs.", "The hull is built from a list of measured and predicted phases of these elements, in the same method. Most of those were relaxed by a learned potential and then loosely by DFT, which in a few left the potential's cell as it was.", "In our tests the cohesive energies of 22 transition metals missed by 0.4 eV per atom on average, and a compound carries its elements' errors in proportion.", "In our tests the cohesive energies of Th to Cm missed by up to 1 eV per atom.", "The states at the Fermi level are averaged over about 0.1 eV.", "A label such as Rb1 counts that element's sites, in the structure's order.", "The formation energy is relative to bcc Rb, α-Np, bcc V and trigonal Se.", "Our list of phases has no other structure of this formula, so none was compared.", "A partly filled 5f shell has several states in r²SCAN, and a calculation can end in one that is up to 0.1 eV per atom above the lowest, with another gap and another ranking of the magnetic orders.", "The moments on neptunium are the spins alone, without the orbital moment, which opposes the spin and is usually as large or larger. The real moments on neptunium, and their order, may be quite different, or they may vanish.", "Neptunium has no stable isotope, so this crystal is radioactive.", "Without a U, r²SCAN+rVV10 can turn an insulating sulfide or selenide with moments into a metal, as r²SCAN did GaV₄S₈ in our tests, though most such metals had no gap in HSE06 either.", "r²SCAN+rVV10 can give a metal moments that are too large, or that the real one lacks, and can choose the wrong order."], "caution": "Some of these results are doubtful; see the notes after them.", "structure": {"cell": {"a": 6.902, "b": 11.954, "c": 8.141, "beta": 106.49}, "sites": [["Rb", "2a", 0, 0, 0], ["Rb", "4g", 0, 0.3377, 0], ["Np", "2d", 0, 0.5, 0.5], ["V", "4h", 0, 0.167, 0.5], ["Se", "4i", 0.2076, 0, 0.6828], ["Se", "8j", 0.2384, 0.3234, 0.6849]], "relaxed_in": "r²SCAN+rVV10", "before_relaxation": {"source": "a calculated one from the Alexandria database", "space_group": "C2/m", "cell": {"a": 6.917, "b": 11.97, "c": 8.247, "beta": 106.26}, "sites": [["Rb", "2a", 0, 0, 0], ["Rb", "4g", 0, 0.3373, 0], ["Np", "2d", 0, 0.5, 0.5], ["V", "4h", 0, 0.1671, 0.5], ["Se", "4i", 0.2045, 0, 0.6806], ["Se", "8j", 0.2386, 0.3222, 0.6824]]}}, "values": {"formation_energy_eV_per_atom": -1.367, "energy_above_hull_meV_per_atom": 34, "cohesive_energy_eV_per_atom": 4.16, "band_gap_eV": 0.0, "states_at_fermi_level_per_eV_per_atom": 0.58, "unenhanced_sommerfeld_coefficient_mJ_per_K2_per_mol_of_atoms": 1.38, "density_g_per_cm3": 5.51, "volume_Å3_per_atom": 26.83, "magnetic_order": "ferromagnetic", "kind_of_order_is_decided_in_this_method": false, "net_moment_μB_per_formula_unit": 8.0, "formation_energy_with_spin_orbit_eV_per_atom": -1.362, "band_gap_with_spin_orbit_eV": 0.0, "states_at_fermi_level_with_spin_orbit_per_eV_per_atom": 0.57, "dimensions_of_bonding": 3, "is_polar": false, "nearest_neighbours_Å": {"V–Se": 2.65, "Np–Se": 2.83, "Rb–Se": 3.29}, "neighbours": {"Rb1": "6 Se (2 at 3.29 and 4 at 3.42 Å)", "Rb2": "6 Se (2 at 3.30, 2 at 3.40 and 2 at 3.42 Å)", "Np": "6 Se at 2.83 Å [NpSe₆ octahedron, angles 83 to 97°]", "V": "6 Se (2 at 2.65 and 4 at 2.66 Å) [VSe₆ octahedron, angles 82 to 94°]", "Se1": "2 V at 2.65 Å, 1 Np at 2.83 Å and 3 Rb (1 at 3.29 and 2 at 3.40 Å)", "Se2": "2 V at 2.66 Å, 1 Np at 2.83 Å and 3 Rb (1 at 3.30 and 2 at 3.42 Å)"}, "shortest_distances_of_other_pairs_Å": {"Rb–Rb": 3.88, "Np–V": 3.98, "V–V": 3.98}, "lowest_mixture_of_other_formulas": [{"formula": "Rb3VSe4", "space_group": "Pnma", "share_of_atoms": 0.444, "formation_energy_eV_per_atom": -1.274, "structure_is_from": "Alexandria"}, {"formula": "RbNpSe2", "space_group": "R-3m", "share_of_atoms": 0.333, "formation_energy_eV_per_atom": -1.794, "structure_is_from": "Alexandria"}, {"formula": "VSe", "space_group": "P6_3/mmc", "share_of_atoms": 0.222, "formation_energy_eV_per_atom": -1.064, "structure_is_from": "the Materials Project"}], "energy_above_that_mixture_meV_per_atom": 34}, "notes_on_the_results": {"notes": ["Through its 6 Se, Np shares edges with 6 V. Through its 6 Se, V shares edges with 3 Np and 3 V. That count leaves out Rb.", "The magnetic order is undecided, since the states that were compared may fill their orbitals differently.", "Its Fermi level lies about 0.1 eV below a gap of about 0.6 eV, with 1 hole between them for every 12 atoms. r²SCAN puts the filled 5f levels of neptunium too high and the empty ones too low, which can close a gap, and then makes its magnetic order unreliable."]}, "run_times": {"relaxation_and_ground_state": ["The learned potential PET-OMat, first guess at the structure, which DFT may not use (12 atoms): 7 s on 4 vCPUs (AMD EPYC).", "r²SCAN+rVV10 single point (12 atoms, 30 k-points, spin-polarised): 51 s on 4 vCPUs (AMD EPYC).", "r²SCAN+rVV10 single point, 18 runs (spin-polarised): from 29 s (24 atoms, 48 k-points, light settings) to 32 min (24 atoms, 64 k-points) on 16 vCPUs, summing to 57 min.", "r²SCAN+rVV10 single point (24 atoms, 147 k-points, spin-polarised): 12 min on 32 vCPUs (AMD EPYC).", "r²SCAN+rVV10 relaxation, 3 runs (spin-polarised): from 1.9 min (12 atoms, 120 k-points, 5 steps) to 32 min (24 atoms, 147 k-points, 5 steps) on 16 vCPUs, summing to 52 min.", "r²SCAN+rVV10 relaxation (24 atoms, 64 k-points, spin-polarised, 10 steps): 30 min on 32 vCPUs (AMD EPYC).", "r²SCAN+rVV10 single point with band energies, 2 runs (12 atoms, 294 k-points, spin-polarised): 2.7 min (bands at 54 k-points) and 3.5 min (bands at 219 k-points) on 16 vCPUs (Intel Xeon).", "r²SCAN+rVV10 single point with density of states (12 atoms, 63 k-points, 504-point k-mesh for the density of states, spin-polarised): 83 s on 16 vCPUs (Intel Xeon).", "r²SCAN+rVV10+SOC single point with density of states (12 atoms, 63 k-points, 504-point k-mesh for the density of states): 9.8 min on 16 vCPUs (Intel Xeon).", "Together these used 56 vCPU-hours."]}}